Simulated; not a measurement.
{"fragment": "SiClCH3", "formula": "SiCH3Cl", "face": "CsCl-type RuSi(110)", "about": "Part of a network of reactions for the thermal atomic layer deposition of RuSi on itself. The slab was cut from the crystal at rev-vdW-DF2's lattice (a = 2.931 Å), and is 6.3 Å thick, with its lowest 50% of atoms held and Ru and Si outermost. In rev-vdW-DF2 it had the lowest surface energy of 8 endings of 5 low-index faces that aren't polar, each in its smallest cell, at chemical potentials midway between those of the film's equilibria with its two neighbouring solids. In rev-vdW-DF2's tests of this slab with Cl, CO and an adatom, a finer k-mesh than the energies' moved an energy of adsorption by up to 0.03 eV (1.5%), a wider cell (where the site was the same) by 0.02 eV (1.1%), and more held layers by 0.04 eV (2.2%), where the percentages are of those energies' mean size. The film is taken to be this form of the crystal, though it may grow in another, or be amorphous.", "method": "Plane-wave PAW DFT. rev-vdW-DF2 made the structures and vibrations, from starts that learned potentials proposed, and r²SCAN+rVV10, optB88-vdW and RPBE are single points on those structures. optB88-vdW is close kin to rev-vdW-DF2, so their agreement shows little, and RPBE has no dispersion, so it binds large fragments too weakly. A star marks what is adsorbed. Each fragment is alone in its cell on a clean face, where a film that grows is crowded and rough. Energies are electronic, with no zero-point energy unless they say so. The slab is Ru32Si32, with its lowest 32 atoms held, in a cell of 0.97 nm² by 22.5 Å, with a dipole correction. Its k-mesh is 2×2 shifted for structures and 3×3 for energies, which are extrapolated from a Gaussian smearing of 0.2 eV. Each energy had a search for lower electronic states. rev-vdW-DF2's also tested for a magnet, and the other methods have spin only where it found one. Free molecules and solids were relaxed in rev-vdW-DF2 too, in cells and meshes of their own, and each method has one cutoff for them and the slab. Atoms count as bonded within 1.22 times the sum of their covalent radii plus 0.1 Å, and hollows of different stacking aren't told apart. Wavenumbers are with the slab held still, so by the reduced mass the stretch of a bond to one of its atoms is too low, by up to about half where that atom is much the lighter.", "search": "The learned potential PET-MAD relaxed 112 starts, which were made by docking it at random sites. It then tried 64 changes to the lowest. Another learned potential relaxed 144 more starts. DFT relaxed 3 of the proposed structures.", "known_errors": ["Against 9 binding energies of H, O and small molecules on Ru, Rh and Ir, derived from measurements, the mean absolute error was 0.33 eV (29% of the mean size) in rev-vdW-DF2, 0.49 (43%) in r²SCAN+rVV10, 0.33 (29%) in optB88-vdW and 0.29 (25%) in RPBE. In rev-vdW-DF2, all of them were too strong. RPBE's error is mostly that of NH₃ and two alkanes, which it binds too weakly or not at all. In rev-vdW-DF2, 7 differences between them of over 0.2 eV (0.61 on average) were 25% off, and 100% had the right sign. So rev-vdW-DF2 missed our pass mark (0.2 eV and 25%, with differences under 50% off and 85% right in sign). Trends between faces are barely tested. No measured case had a halogen, a precursor or a large ligand, or was on Mo or a compound.", "A random 75 early fragments were searched again, about three times as hard and from another seed. In rev-vdW-DF2 that found a state over 0.1 eV lower (3% of a mean formation energy) in 6 of them, by at most 0.8 eV. The larger ones among them had had about 50 to 65 starts on PET-MAD, where later ones have 112."], "first_starts_that_became_something_else_on_PET-MAD": {"SiCH3* + Cl*": 2}, "formation_energy_eV": {"reaction": "CH4(g) + SiH4(g) + HCl(g) → SiClCH3* + 3 H2(g)", "rev-vdW-DF2": -1.68, "r²SCAN+rVV10": -1.69, "optB88-vdW": -1.64, "RPBE": -0.82, "range": "0.87 eV, 60% of their mean size (0.05 eV without RPBE)", "signs": "agree"}, "in_rev-vdW-DF2": {"bonded": "Si to 2 Ru and 1 Si", "bonds_to_the_slab_Å": {"Si5–Ru(s)": [2.45, 2.45], "Si5–Si(s)": [2.92]}, "own_bonds_Å": {"C1–H2": 1.1, "C1–H3": 1.1, "C1–H4": 1.1, "C1–Si5": 1.88, "Si5–Cl6": 2.12}, "bader_charge_e": 0.23, "bader_charges_e": {"C1": -0.71, "H2": 0.03, "H3": 0.02, "H4": 0.03, "Si5": 1.6, "Cl6": -0.74}, "work_function_eV": {"clean": 5.14, "with_it": 5.12}, "d_band_centre_of_the_bonded_atoms_when_clean_eV": -1.33, "largest_move_of_a_slab_atom_Å": 0.12, "wavenumbers_cm-1": "55 57 86 130 150 189 193 274 455 679 715 780 1221 1385 1388 2930 3013 3018", "poses_and_their_eV_above_it_on_the_structures_mesh": [["Si to 2 Ru and 1 Si", 0.0], ["Si to 1 Ru and 1 Si; Cl to 1 Ru", 0.31]], "structure_Å": "C1 0.00 0.00 3.25; H2 0.61 0.66 3.88; H3 -0.83 0.58 2.82; H4 -0.41 -0.80 3.89; Si5 1.08 -0.77 1.92; Cl6 2.51 -1.77 3.12; Si(s) 2.83 -2.00 -0.07; Ru(s) 0.25 -1.95 -0.06; Ru(s) 1.92 0.41 -0.06"}, "run_times": ["a search for a fragment's poses with the learned potential PET-MAD (70 atoms): 544 s on 16 vCPUs (AMD EPYC).", "relaxations with a learned potential, and not DFT (70 atoms): 10 s on one shared H100.", "rev-vdW-DF2 relaxation of a slab, 4 runs (64 to 70 atoms): 22 to 179 s each on 16 vCPUs (AMD EPYC).", "rev-vdW-DF2 single point on a slab, with a search for lower electronic states, 3 runs (64 to 70 atoms): 13 to 234 s each on 16 vCPUs (AMD EPYC).", "r²SCAN+rVV10 single point on a slab, with a search for lower electronic states, 2 runs (64 to 70 atoms): 57 to 132 s each on 16 vCPUs (AMD EPYC).", "optB88-vdW single point on a slab, with a search for lower electronic states, 2 runs (64 to 70 atoms): 25 to 42 s each on 16 vCPUs (AMD EPYC).", "RPBE single point on a slab, with a search for lower electronic states, 2 runs (64 to 70 atoms): 15 to 33 s each on 16 vCPUs (AMD EPYC).", "rev-vdW-DF2 force constants of an adsorbate by finite differences in the DFT code (70 atoms): 467 s on 16 vCPUs (AMD EPYC)."]}